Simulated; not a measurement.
{"formula": "Tl2In2SnCl6", "space_group": "C2/m", "property": "refractive index and optical absorption", "method": {"name": "r²SCAN+rVV10 by independent particles, moved to HSE06's gap, without excitons, local fields, phonons or spin–orbit coupling", "program": "dft", "known_error": "In our tests on 54 crystals with direct gaps over 1.2 eV, it missed the refractive index measured below the gap by 3% on average, while Abbe numbers were about a quarter too high, and absorption near the edge was often only half the measured."}, "notes": ["If p, d or f levels of Tl form a band edge, spin–orbit coupling mixes them, which can brighten a weak or forbidden transition, though not one that parity forbids, and can shrink the spread between polarisations.", "The onsets share the error of HSE06's gap. In our tests on 150 semiconductors to which it gave 1 to 4 eV, HSE06 missed the measured gap by 0.3 eV on average, and was up to about 1 eV too narrow in ionic ones.", "In our tests on five halides of Tl or Pb, HSE06's gap with the coupling was 0.4 to 1.0 eV narrower than the measured one.", "The remaining notes are on the crystal's structure and ground state.", "Without spin–orbit coupling, the gap in r²SCAN+rVV10 of a halide of Tl or Pb is typically about 10% too narrow."], "caution": "Some of these results are doubtful; see the notes after them.", "values": {"refractive_index_at_long_wavelengths": 2.14, "electronic_permittivity": 4.59, "refractive_index_at_589_nm": 2.28, "refractive_index_at_589_nm_by_polarisation": {"at 17° from c": 2.22, "at 31° from a": 2.25, "along b": 2.35}, "birefringence_at_long_wavelengths": 0.085, "birefringence_at_589_nm": 0.133, "abbe_number": null, "onset_of_direct_absorption_at_1_per_μm_eV": 3.08, "onset_above_band_gap_eV": 0.47, "onset_of_direct_absorption_at_10_per_μm_eV": 3.28, "direct_absorption_at_589_nm_per_μm": 0, "efficiency_of_an_ideal_solar_cell_0.5_μm_thick_by_direct_absorption_percent": 3.7}, "structure": {"cell": {"a": 8.128, "b": 11.934, "c": 7.615, "beta": 103.86}, "sites": [["Tl", "4g", 0, 0.1968, 0], ["In", "4h", 0, 0.3591, 0.5], ["Sn", "2c", 0, 0, 0.5], ["Cl", "4i", 0.1832, 0, 0.2227], ["Cl", "8j", 0.2084, 0.1704, 0.6997]], "relaxed_in": "r²SCAN+rVV10", "starting_structure": "a calculated one from the Alexandria database"}, "ground_state": {"method": "r²SCAN+rVV10", "program": "dft", "energy_above_hull_meV_per_atom": 110, "magnetic_order": "none"}, "notes_on_the_results": {"notes": ["Every transition is moved up by 0.48 eV, which makes the least direct gap 2.61 eV, as in HSE06. That is also its band gap.", "The transition across r²SCAN+rVV10's least direct gap, at Γ, is forbidden or nearly so: its Kane energy 2|p|²/m is under 0.01 eV. The first transition at that point whose mean Kane energy is 1 eV or more lies 1.25 eV higher.", "Direct absorption that is under 1 per μm, but can still matter in a thick piece, begins at the least direct gap of 2.61 eV.", "Some polarisation reaches 1 per μm at 2.96 eV, and at 3.18 eV all of them do, a spread of 0.22 eV. The first polarisation lies at 28° from c and the last at 22° from a, 82° apart.", "Up to 10 eV, the mean ε₂, smoothed by 0.1 eV, has peaks of 4.7 at 4.1 eV and 7.2 at 5.9 eV.", "The mean index rises by 0.1263 from 656 to 486 nm, for an Abbe number of 10.1, which doesn't count, since the crystal absorbs at or near those wavelengths.", "Sunlight (AM1.5G) offers 5.0 mA/cm² above the band gap of 2.61 eV, of which a film 500 nm thick on a mirror, with no reflection at its front, absorbs 1.8. With only the radiative loss of a perfect absorber with that gap, a film's efficiency would be 3.7%.", "Spin–orbit coupling, which is left out, narrows the least direct gap by 0.08 eV, and may move the onsets by as much."]}, "run_times": {"this_property": ["HSE06 single point with band energies (11 atoms, 24 k-points, bands at 5 k-points): 26 s on 16 vCPUs (Intel Xeon).", "r²SCAN+rVV10 single point with independent-particle optics (11 atoms, 45 k-points, 117 bands, k·p interpolation between the k-points): 88 s on 4 vCPUs (Intel Xeon).", "r²SCAN+rVV10 single point with independent-particle optics (11 atoms, 45 k-points, 1 k-point for the optics, 22 empty bands): 38 s on 4 vCPUs (Intel Xeon).", "Together these used 15 vCPU-minutes."]}}